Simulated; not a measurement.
{"material": "Mo₂N on GaSb(001)", "family": "metallic compounds on III–V and II–VI semiconductors", "design": {"semiconductor": "GaSb", "face": "(001)", "contact": "Mo2N"}, "name": "Mo₂N on GaSb(001)", "semiconductor": "GaSb", "semiconductor_face": "(001)", "contact": "Mo2N", "contact_structure": "relaxed from COD 1541975", "contact_space_group": "I4_1/amd", "spin": "none, so any magnetic order is left out", "terminating_element": null, "segregated_element": null, "method": "Periodic cells of alternating semiconductor and contact, each with two interfaces and its own orientation of the contact, which takes the strain. The learned potential PET-MAD chose each cell's endings and arrangement. Our DFT code then relaxed all but the semiconductor's middle in r²SCAN (PAW, 480 eV). A barrier joins r²SCAN's Fermi level to the bulk's HSE06 band edges through the electrostatic potential in that middle, with spin–orbit coupling in the valence edge. It and the interface energy are means of the cell's two interfaces. The interface energy is against the bulk semiconductor and the strained contact, whose strain energy is the learned potential's, at the chemical potentials given, which are in the middle of any range that is left free, and against the pure element for any added atoms. That with no reservoir has each cell at the potentials that favour it least, of those that the two crystals allow. A relaxation has settled once its forces are under 0.12 eV/Å and the next step promises under 0.03 eV, or once they are under 0.35 eV/Å and two steps have gained under 0.03 eV.", "check_against_measurements": {"summary": "This method failed its comparison with measurements on such contacts. Against 47 published barriers of cleanly laid contacts on III–V crystals, nearly all pure metals and two on an antimony-covered face, it was 0.30 eV off (root mean square), and 0.19 eV too low on average. The difference between two contacts on one crystal was 0.22 eV off, which is worse than the 0.17 eV of predicting none, though the difference between two semiconductors under one metal did beat that. These compounds, the ordered alloys and interface energies are unchecked. So these values are this method's, and aren't known to be a real contact's.", "properties": {}}, "notes": ["every interface is clean and at 0 K; the search lets the outer 3 to 4 Å of each crystal mix, which for a reactive metal can take up most or all of the contact, as that may be only 11 Å thick", "the search is short and can miss the lowest arrangement, and the barriers have no image lowering or band bending", "the k-mesh is shifted to leave out the zone's centre, so states at a band's very edge aren't sampled; a negative barrier means that the Fermi level lies in the band, and its size is rough", "VASP supplied the band edges' small steps from the k-mesh to the true extrema, and the spin–orbit shift"], "caution": "Some of these results are doubtful; see the notes after them.", "electron_barrier_eV": 0.22, "hole_barrier_eV": 0.31, "hse06_band_gap_eV": 0.54, "interface_energy_J_per_m2": 0.93, "interface_energy_with_no_reservoir_J_per_m2": 1.07, "values_are": "means over the cells", "cells_without_a_result": 0, "barrier_standard_error_eV": 0.1, "barrier_standard_error_is": "from the 0.14 eV by which such a contact's cells usually scatter", "chemical_potentials_against_the_elements_eV": {"Ga": -0.23, "Sb": -0.23, "Mo": -0.24, "N": -0.48}, "cells": [{"contact_face": "(001)", "contact_strains_percent": [1.9, 1.9], "area_angstrom2": 37.6, "formula": "Ga14Mo28N14Sb16", "electron_barrier_eV": 0.21, "hole_barrier_eV": 0.33, "interface_energy_J_per_m2": 0.79, "k_mesh": [4, 4, 1], "largest_force_eV_per_angstrom": 0.119, "relaxation_settled": true, "thickest_mixed_layer_angstrom": 0.0, "contact_atoms": 42, "contact_atoms_over_3.6_angstrom_from_the_semiconductors": 30, "structure_from_the_learned_potential": {"lattice_angstrom": [[4.336, 4.336, 0.0], [-4.336, 4.336, 0.0], [0.065, -0.084, 36.865]], "species": ["N", "N", "Mo", "Mo", "Mo", "Mo", "Mo", "Mo", "Mo", "Mo", "N", "N", "Sb", "Sb", "Ga", "Ga", "Sb", "Sb", "Ga", "Ga", "Sb", "Sb", "Ga", "Ga", "Sb", "Sb", "Ga", "Ga", "Sb", "Sb", "Ga", "Ga", "Sb", "Sb", "Ga", "Ga", "Sb", "Sb", "Ga", "Ga", "Sb", "Sb", "N", "N", "Mo", "Mo", "Mo", "Mo", "Mo", "Mo", "Mo", "Mo", "N", "N", "Mo", "Mo", "N", "N", "Mo", "Mo", "Mo", "Mo", "N", "N", "Mo", "Mo", "Mo", "Mo", "N", "N", "Mo", "Mo"], "cartesian_positions_angstrom": [[1.916, 6.5, -13.802], [1.916, 2.164, -13.806], [-0.193, 2.16, -13.778], [-0.196, 6.496, -13.782], [-2.224, 4.331, -13.625], [2.111, 4.333, -13.625], [-0.116, 4.335, -11.921], [4.22, 4.328, -11.921], [-2.087, 2.161, -11.8], [-2.098, 6.498, -11.802], [0.004, 2.163, -11.726], [0.001, 6.499, -11.731], [2.155, 4.328, -9.953], [-2.181, 4.328, -9.953], [4.324, 4.339, -8.428], [-0.012, 4.34, -8.428], [0.001, 2.171, -6.904], [0.0, 6.507, -6.905], [-2.168, 2.168, -5.366], [2.168, 2.168, -5.366], [-2.168, 4.336, -3.833], [2.168, 4.336, -3.833], [0.0, 0.0, -2.3], [0.0, 4.336, -2.3], [0.0, 2.168, -0.766], [0.0, 6.504, -0.766], [-2.168, 2.168, 0.766], [2.168, 2.168, 0.766], [-2.168, 4.336, 2.3], [2.168, 4.336, 2.3], [0.0, 0.0, 3.833], [0.0, 4.336, 3.833], [0.0, 2.168, 5.366], [0.0, 6.504, 5.366], [-2.168, 2.169, 6.899], [2.168, 2.169, 6.899], [2.17, 4.337, 8.438], [-2.167, 4.338, 8.437], [0.001, 4.311, 9.955], [0.002, 8.648, 9.955], [0.004, 2.144, 11.487], [0.003, 6.48, 11.486], [-2.17, 4.326, 13.275], [2.167, 4.327, 13.272], [-2.165, 2.227, 13.35], [2.171, 2.232, 13.349], [0.001, 8.536, 13.47], [-0.003, 4.201, 13.469], [0.001, 6.428, 15.173], [0.002, 2.092, 15.173], [-2.167, 4.138, 15.327], [2.169, 4.139, 15.326], [2.164, 6.258, 15.356], [-2.172, 6.258, 15.354], [0.005, 4.166, 17.142], [0.005, 8.502, 17.142], [0.019, 6.274, 17.26], [0.019, 1.938, 17.259], [-2.164, 6.406, 17.426], [2.172, 6.407, 17.427], [-2.148, 4.186, 19.081], [2.188, 4.187, 19.08], [0.038, 4.285, 19.197], [0.038, 8.621, 19.197], [-0.069, 2.095, 19.339], [-0.068, 6.431, 19.339], [-2.175, 6.419, 20.988], [2.158, 6.419, 20.99], [1.998, 4.268, 21.159], [-2.338, 4.268, 21.159], [-0.099, 4.256, 21.251], [-0.099, 8.591, 21.251]]}, "structure_relaxed_in_r2scan": {"lattice_angstrom": [[4.336, 4.336, 0.0], [-4.336, 4.336, 0.0], [0.033, -0.044, 37.147]], "species": ["N", "N", "Mo", "Mo", "Mo", "Mo", "Mo", "Mo", "Mo", "Mo", "N", "N", "Sb", "Sb", "Ga", "Ga", "Sb", "Sb", "Ga", "Ga", "Sb", "Sb", "Ga", "Ga", "Sb", "Sb", "Ga", "Ga", "Sb", "Sb", "Ga", "Ga", "Sb", "Sb", "Ga", "Ga", "Sb", "Sb", "Ga", "Ga", "Sb", "Sb", "N", "N", "Mo", "Mo", "Mo", "Mo", "Mo", "Mo", "Mo", "Mo", "N", "N", "Mo", "Mo", "N", "N", "Mo", "Mo", "Mo", "Mo", "N", "N", "Mo", "Mo", "Mo", "Mo", "N", "N", "Mo", "Mo"], "cartesian_positions_angstrom": [[2.07, 6.506, -13.938], [2.068, 2.17, -13.943], [-0.105, 2.152, -13.859], [-0.108, 6.488, -13.873], [-2.202, 4.326, -13.75], [2.135, 4.328, -13.748], [-0.031, 4.324, -12.044], [4.305, 4.315, -12.044], [-2.108, 2.163, -11.884], [-2.13, 6.498, -11.886], [0.02, 2.157, -11.816], [0.014, 6.493, -11.836], [2.164, 4.327, -9.99], [-2.172, 4.326, -9.99], [4.33, 4.335, -8.401], [-0.006, 4.336, -8.401], [-0.0, 2.168, -6.887], [-0.0, 6.504, -6.886], [-2.168, 2.168, -5.366], [2.168, 2.168, -5.366], [-2.168, 4.336, -3.833], [2.168, 4.336, -3.833], [0.0, 0.0, -2.3], [0.0, 4.336, -2.3], [0.0, 2.168, -0.766], [0.0, 6.504, -0.766], [-2.168, 2.168, 0.766], [2.168, 2.168, 0.766], [-2.168, 4.336, 2.3], [2.168, 4.336, 2.3], [0.0, 0.0, 3.833], [0.0, 4.336, 3.833], [0.0, 2.168, 5.366], [0.0, 6.504, 5.366], [-2.168, 2.17, 6.888], [2.168, 2.17, 6.887], [2.168, 4.337, 8.412], [-2.168, 4.337, 8.412], [0.0, 4.331, 9.927], [0.001, 8.667, 9.927], [-0.005, 2.164, 11.521], [-0.006, 6.5, 11.52], [-2.178, 4.348, 13.364], [2.158, 4.352, 13.351], [-2.171, 2.205, 13.417], [2.166, 2.22, 13.415], [-0.011, 8.637, 13.574], [-0.018, 4.301, 13.574], [-0.007, 6.468, 15.283], [-0.006, 2.134, 15.281], [-2.182, 4.226, 15.401], [2.153, 4.227, 15.391], [2.168, 6.403, 15.472], [-2.168, 6.404, 15.47], [-0.013, 4.275, 17.256], [-0.012, 8.61, 17.255], [-0.017, 6.448, 17.369], [-0.016, 2.111, 17.366], [-2.185, 6.435, 17.537], [2.154, 6.442, 17.537], [-2.193, 4.249, 19.22], [2.143, 4.248, 19.223], [-0.032, 4.263, 19.332], [-0.033, 8.599, 19.332], [-0.051, 2.1, 19.457], [-0.048, 6.437, 19.461], [-2.184, 6.444, 21.14], [2.143, 6.443, 21.141], [2.15, 4.277, 21.314], [-2.186, 4.276, 21.311], [-0.023, 4.279, 21.41], [-0.023, 8.614, 21.409]]}}, {"contact_face": "(101)", "contact_strains_percent": [1.9, -3.6], "area_angstrom2": 75.2, "formula": "Ga33Mo56N31Sb32", "electron_barrier_eV": 0.24, "hole_barrier_eV": 0.3, "interface_energy_J_per_m2": 1.06, "rough_electron_barriers_at_the_semiconductors_upper_and_lower_faces_from_the_field_in_its_middle_eV": [0.09, 0.39], "k_mesh": [4, 4, 1], "largest_force_eV_per_angstrom": 0.106, "relaxation_settled": true, "thickest_mixed_layer_angstrom": 0.0, "contact_atoms": 87, "contact_atoms_over_3.6_angstrom_from_the_semiconductors": 55, "structure_from_the_learned_potential": {"lattice_angstrom": [[8.672, 0.0, 0.0], [0.0, 8.672, 0.0], [-2.44, -3.609, 38.569]], "species": ["Mo", "Mo", "Mo", "Mo", "Mo", "Mo", "Mo", "Mo", "Mo", "Mo", "Mo", "N", "N", "Mo", "N", "N", "Mo", "N", "Mo", "Mo", "N", "N", "Mo", "Ga", "Sb", "Sb", "Sb", "Sb", "Ga", "Ga", "Ga", "Ga", "Sb", "Sb", "Sb", "Sb", "Ga", "Ga", "Ga", "Ga", "Sb", "Sb", "Sb", "Sb", "Ga", "Ga", "Ga", "Ga", "Sb", "Sb", "Sb", "Sb", "Ga", "Ga", "Ga", "Ga", "Sb", "Sb", "Sb", "Sb", "Ga", "Ga", "Ga", "Ga", "Sb", "Sb", "Sb", "Sb", "Ga", "Ga", "Ga", "Ga", "Sb", "Sb", "Sb", "Sb", "Ga", "Ga", "Ga", "Ga", "Sb", "Sb", "Sb", "Sb", "Ga", "Ga", "Ga", "Ga", "N", "N", "N", "N", "Mo", "Mo", "Mo", "Mo", "N", "N", "N", "N", "Mo", "Mo", "Mo", "Mo", "Mo", "Mo", "Mo", "Mo", "Mo", "Mo", "Mo", "Mo", "Mo", "Mo", "Mo", "Mo", "N", "N", "N", "N", "N", "N", "N", "N", "Mo", "Mo", "Mo", "Mo", "Mo", "Mo", "Mo", "Mo", "Mo", "Mo", "Mo", "Mo", "Mo", "Mo", "Mo", "Mo", "N", "N", "N", "N", "N", "N", "N", "N", "Mo", "Mo", "Mo", "Mo"], "cartesian_positions_angstrom": [[3.588, 5.007, -17.718], [7.932, 5.0, -17.716], [5.681, 0.698, -17.699], [1.354, 0.737, -17.675], [7.871, 7.883, -16.922], [3.549, 7.914, -16.893], [5.696, 3.524, -16.847], [1.39, 3.488, -16.809], [5.694, 6.168, -16.029], [7.875, 1.79, -15.983], [1.361, 6.168, -15.991], [7.803, 6.136, -15.987], [3.478, 6.171, -15.961], [3.557, 1.704, -15.937], [5.749, 1.779, -15.882], [1.438, 1.764, -15.822], [5.753, -0.012, -15.046], [5.871, 4.414, -15.004], [3.743, 4.437, -14.994], [8.12, 4.436, -14.982], [1.554, 4.397, -14.971], [7.672, 8.604, -14.924], [0.951, 0.081, -14.878], [3.306, 8.508, -13.974], [8.615, 2.265, -13.135], [4.183, 2.357, -13.081], [0.216, 6.548, -13.093], [4.45, 6.373, -12.979], [6.456, 2.158, -11.614], [6.682, 6.549, -11.545], [2.084, 2.194, -11.494], [2.216, 6.404, -11.404], [6.545, 4.335, -10.035], [6.458, 0.031, -10.008], [2.142, 8.664, -9.99], [2.2, 4.285, -9.87], [8.637, 0.013, -8.466], [4.306, 0.01, -8.451], [4.413, 4.336, -8.434], [8.656, 4.33, -8.422], [4.341, 6.511, -6.906], [4.349, 2.168, -6.897], [-0.011, 6.517, -6.909], [-0.005, 2.161, -6.895], [6.504, 2.168, -5.366], [6.504, 6.504, -5.366], [2.168, 2.168, -5.366], [2.168, 6.504, -5.366], [6.504, 4.336, -3.833], [6.504, 8.672, -3.833], [2.168, 4.336, -3.833], [2.168, 8.672, -3.833], [0.0, 0.0, -2.3], [0.0, 4.336, -2.3], [4.336, 0.0, -2.3], [4.336, 4.336, -2.3], [0.0, 2.168, -0.766], [0.0, 6.504, -0.766], [4.336, 2.168, -0.766], [4.336, 6.504, -0.766], [2.168, 6.504, 0.766], [2.168, 2.168, 0.766], [6.504, 6.504, 0.766], [6.504, 2.168, 0.766], [2.168, 8.672, 2.3], [2.168, 4.336, 2.3], [6.504, 8.672, 2.3], [6.504, 4.336, 2.3], [4.336, 4.336, 3.833], [4.336, 0.0, 3.833], [0.0, 4.336, 3.833], [0.0, 0.0, 3.833], [4.336, 6.504, 5.366], [4.336, 2.168, 5.366], [0.0, 6.504, 5.366], [0.0, 2.168, 5.366], [6.494, 2.148, 6.941], [6.515, 6.471, 6.938], [2.158, 2.149, 6.94], [2.179, 6.47, 6.939], [1.4, 0.018, 8.487], [2.986, 4.367, 8.492], [5.738, 0.018, 8.488], [7.323, 4.367, 8.491], [5.224, 3.103, 9.562], [0.887, 3.101, 9.561], [7.841, 7.466, 9.586], [3.503, 7.467, 9.587], [7.599, 1.052, 11.249], [5.441, 5.395, 11.233], [1.105, 5.398, 11.235], [3.262, 1.053, 11.244], [5.43, 1.059, 11.286], [3.273, 5.404, 11.278], [1.098, 1.059, 11.286], [7.609, 5.404, 11.277], [3.253, 3.628, 12.191], [7.59, 3.627, 12.188], [1.124, 7.968, 12.231], [5.46, 7.965, 12.225], [5.435, 3.639, 12.298], [7.616, 7.971, 12.318], [1.1, 3.639, 12.297], [3.28, 7.973, 12.318], [3.273, 1.905, 13.146], [7.61, 1.908, 13.145], [1.112, 6.22, 13.148], [5.447, 6.221, 13.146], [1.103, 0.396, 14.025], [3.277, 4.709, 14.01], [5.44, 0.395, 14.022], [7.613, 4.704, 14.012], [5.444, 3.074, 14.923], [7.613, 7.435, 14.928], [1.106, 3.074, 14.921], [3.277, 7.426, 14.931], [5.436, 7.288, 15.08], [7.605, 2.949, 15.12], [1.098, 7.291, 15.085], [3.268, 2.947, 15.107], [3.28, 5.62, 15.945], [5.429, 1.284, 15.989], [7.616, 5.634, 15.936], [1.092, 1.293, 16.005], [5.447, 5.512, 16.125], [7.607, 1.158, 16.143], [1.114, 5.513, 16.126], [3.271, 1.162, 16.144], [5.456, 8.16, 17.027], [7.609, 3.898, 17.034], [1.125, 8.16, 17.031], [3.271, 3.865, 17.027], [5.435, 2.324, 17.847], [7.61, 6.587, 17.854], [1.11, 2.326, 17.853], [3.275, 6.625, 17.841], [5.461, 4.971, 18.731], [7.598, 0.653, 18.754], [1.123, 4.975, 18.736], [3.264, 0.642, 18.754], [5.414, 0.527, 18.881], [7.629, 4.856, 18.959], [1.073, 0.531, 18.891], [3.292, 4.871, 18.927], [3.311, 7.518, 19.768], [5.405, 3.191, 19.802], [7.653, 7.531, 19.772], [1.064, 3.219, 19.844], [5.471, 7.416, 19.96], [7.598, 3.055, 19.966], [1.129, 7.42, 19.972], [3.258, 3.053, 19.926]]}, "structure_relaxed_in_r2scan": {"lattice_angstrom": [[8.672, 0.0, 0.0], [0.0, 8.672, 0.0], [-2.306, -3.39, 38.583]], "species": ["Mo", "Mo", "Mo", "Mo", "Mo", "Mo", "Mo", "Mo", "Mo", "Mo", "Mo", "N", "N", "Mo", "N", "N", "Mo", "N", "Mo", "Mo", "N", "N", "Mo", "Ga", "Sb", "Sb", "Sb", "Sb", "Ga", "Ga", "Ga", "Ga", "Sb", "Sb", "Sb", "Sb", "Ga", "Ga", "Ga", "Ga", "Sb", "Sb", "Sb", "Sb", "Ga", "Ga", "Ga", "Ga", "Sb", "Sb", "Sb", "Sb", "Ga", "Ga", "Ga", "Ga", "Sb", "Sb", "Sb", "Sb", "Ga", "Ga", "Ga", "Ga", "Sb", "Sb", "Sb", "Sb", "Ga", "Ga", "Ga", "Ga", "Sb", "Sb", "Sb", "Sb", "Ga", "Ga", "Ga", "Ga", "Sb", "Sb", "Sb", "Sb", "Ga", "Ga", "Ga", "Ga", "N", "N", "N", "N", "Mo", "Mo", "Mo", "Mo", "N", "N", "N", "N", "Mo", "Mo", "Mo", "Mo", "Mo", "Mo", "Mo", "Mo", "Mo", "Mo", "Mo", "Mo", "Mo", "Mo", "Mo", "Mo", "N", "N", "N", "N", "N", "N", "N", "N", "Mo", "Mo", "Mo", "Mo", "Mo", "Mo", "Mo", "Mo", "Mo", "Mo", "Mo", "Mo", "Mo", "Mo", "Mo", "Mo", "N", "N", "N", "N", "N", "N", "N", "N", "Mo", "Mo", "Mo", "Mo"], "cartesian_positions_angstrom": [[3.433, 4.928, -17.704], [7.772, 4.893, -17.692], [5.512, 0.543, -17.676], [1.211, 0.548, -17.642], [7.719, 7.774, -16.906], [3.394, 7.813, -16.919], [5.563, 3.471, -16.866], [1.267, 3.481, -16.869], [5.556, 6.079, -16.023], [7.737, 1.714, -16.002], [1.231, 6.079, -15.987], [7.667, 6.026, -15.987], [3.345, 6.076, -15.992], [3.377, 1.608, -15.98], [5.612, 1.676, -15.975], [1.324, 1.7, -15.936], [5.657, -0.056, -15.011], [5.738, 4.299, -15.047], [3.579, 4.338, -15.007], [8.025, 4.318, -14.989], [1.453, 4.282, -14.976], [7.555, 8.547, -14.899], [0.843, -0.007, -14.926], [3.191, 8.534, -13.95], [8.598, 2.199, -13.122], [4.184, 2.293, -13.094], [0.199, 6.488, -13.12], [4.478, 6.357, -13.084], [6.46, 2.114, -11.61], [6.688, 6.551, -11.569], [2.059, 2.217, -11.512], [2.233, 6.435, -11.468], [6.549, 4.326, -10.061], [6.435, 0.002, -9.994], [2.117, 8.672, -10.014], [2.228, 4.316, -9.895], [8.632, 0.001, -8.468], [4.275, -0.0, -8.453], [4.425, 4.33, -8.439], [8.673, 4.333, -8.451], [4.338, 6.505, -6.909], [4.349, 2.162, -6.901], [-0.013, 6.507, -6.915], [-0.004, 2.162, -6.908], [6.504, 2.168, -5.366], [6.504, 6.504, -5.366], [2.168, 2.168, -5.366], [2.168, 6.504, -5.366], [6.504, 4.336, -3.833], [6.504, 8.672, -3.833], [2.168, 4.336, -3.833], [2.168, 8.672, -3.833], [0.0, 0.0, -2.3], [0.0, 4.336, -2.3], [4.336, 0.0, -2.3], [4.336, 4.336, -2.3], [0.0, 2.168, -0.766], [0.0, 6.504, -0.766], [4.336, 2.168, -0.766], [4.336, 6.504, -0.766], [2.168, 6.504, 0.766], [2.168, 2.168, 0.766], [6.504, 6.504, 0.766], [6.504, 2.168, 0.766], [2.168, 8.672, 2.3], [2.168, 4.336, 2.3], [6.504, 8.672, 2.3], [6.504, 4.336, 2.3], [4.336, 4.336, 3.833], [4.336, 0.0, 3.833], [0.0, 4.336, 3.833], [0.0, 0.0, 3.833], [4.336, 6.504, 5.366], [4.336, 2.168, 5.366], [0.0, 6.504, 5.366], [0.0, 2.168, 5.366], [6.51, 2.138, 6.938], [6.498, 6.468, 6.935], [2.174, 2.135, 6.938], [2.162, 6.465, 6.936], [1.547, 0.003, 8.522], [2.829, 4.346, 8.526], [5.883, 0.006, 8.522], [7.164, 4.351, 8.528], [5.063, 3.166, 9.672], [0.722, 3.174, 9.673], [7.986, 7.513, 9.681], [3.651, 7.512, 9.683], [7.579, 1.092, 11.324], [5.454, 5.424, 11.33], [1.122, 5.431, 11.321], [3.245, 1.092, 11.323], [5.409, 1.101, 11.325], [3.28, 5.443, 11.328], [1.082, 1.104, 11.325], [7.626, 5.441, 11.328], [3.238, 3.665, 12.31], [7.572, 3.668, 12.31], [1.13, 8.005, 12.315], [5.465, 8.002, 12.315], [5.411, 3.637, 12.399], [7.624, 7.98, 12.398], [1.08, 3.646, 12.394], [3.29, 7.979, 12.4], [3.259, 1.902, 13.199], [7.603, 1.905, 13.192], [1.101, 6.24, 13.198], [5.44, 6.236, 13.197], [1.09, 0.451, 14.058], [3.271, 4.783, 14.061], [5.43, 0.447, 14.06], [7.605, 4.777, 14.066], [5.434, 3.114, 15.04], [7.61, 7.458, 15.033], [1.089, 3.111, 15.037], [3.266, 7.455, 15.039], [5.448, 7.364, 15.108], [7.59, 3.022, 15.115], [1.11, 7.365, 15.107], [3.252, 3.023, 15.107], [3.268, 5.667, 16.047], [5.442, 1.331, 16.059], [7.604, 5.68, 16.048], [1.102, 1.334, 16.063], [5.432, 5.576, 16.114], [7.605, 1.234, 16.126], [1.101, 5.572, 16.116], [3.268, 1.24, 16.136], [5.436, 8.214, 17.067], [7.592, 3.896, 17.061], [1.115, 8.214, 17.069], [3.278, 3.879, 17.057], [5.405, 2.404, 17.894], [7.614, 6.737, 17.897], [1.081, 2.409, 17.899], [3.29, 6.752, 17.891], [5.441, 5.058, 18.796], [7.605, 0.711, 18.825], [1.103, 5.076, 18.794], [3.258, 0.709, 18.825], [5.441, 0.606, 18.892], [7.592, 4.952, 18.914], [1.104, 0.608, 18.895], [3.25, 4.957, 18.885], [3.291, 7.585, 19.844], [5.436, 3.277, 19.843], [7.623, 7.59, 19.863], [1.091, 3.308, 19.852], [5.446, 7.494, 19.916], [7.602, 3.164, 19.929], [1.106, 7.498, 19.929], [3.265, 3.167, 19.9]]}}], "notes_on_the_results": {"notes": ["in cell 1 the two interfaces together are rich in the semiconductor's anions, as the search could choose among a face's endings and add atoms; a real contact with fewer to draw on could have another barrier", "at electron barriers under 0.20 eV the Fermi level is inside r²SCAN's own conduction band, whose electrons may hold the barrier up", "the search could add or remove atoms at the chemical potentials given, as if from a reservoir, and the interface energy includes what that gained; had the two crystals been their only source, with pure elements left over, the same cells would give 1.07 J/m², or less if those elements reacted in turn", "the learned potential has this contact's own cell up to 4% from r²SCAN's, so its choice of cells, and the strain energy that the interface energy rests on, are less sure", "the calculated gap is 0.2 to 0.4 eV narrower than the measured one"]}, "run_times": ["structure search with the learned potential PET-MAD, 2 runs (72 to 152 atoms): 437 to 783 s each on 16 vCPUs (AMD EPYC).", "r²SCAN relaxation in our DFT code, 2 runs (72 to 152 atoms): 101 to 348 s each on 16 vCPUs (AMD EPYC, Intel Xeon).", "r²SCAN single point in our DFT code (72 atoms): 196 s on 16 vCPUs (Intel Xeon).", "r²SCAN single point in our DFT code (152 atoms): 109 s on 60 vCPUs (AMD EPYC)."]}